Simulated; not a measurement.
{"formula": "LiNiPaO4", "space_group": "Imma", "property": "effective masses", "method": {"name": "r²SCAN+U without spin–orbit coupling or phonons, as the bare bands' conductivity masses, averaged over each edge's carriers at 300 K", "program": "The DFT code and BoltzTraP2 26.3.1"}, "notes": ["A carrier's mass is the harmonic mean over directions.", "The distance to the next band is the least at one k-point, among the states within 0.1 eV of the edge.", "The moments are held in their order, which a real crystal may have lost at 300 K. Another order, even of nearly the same energy, can halve or double a heavy mass.", "Values are capped at 50 mₑ. A heavier mass is only rough, and the interpolation's noise can make it far too light.", "These masses can depend strongly on the U, and with the same U two codes differed by a quarter in one of our tests. Real carriers in such a crystal may hop as small polarons, which are left out.", "In reality an actinide's 5f bands are much changed by spin–orbit coupling and by correlation, which are left out, so the figures for any edge that is made of them are only a rough guide.", "The remaining notes are on the crystal's structure and ground state.", "Few compounds of Pa have been made, so a missing competing phase is likelier than usual.", "In our tests on oxides of divalent Mn or Ni, the gap in r²SCAN with a U was mostly too narrow, by up to 1.8 eV.", "With spin–orbit coupling a gap in r²SCAN+U is usually too narrow, so it needn't be nearer the real one than the gap without.", "r²SCAN+U can choose the wrong magnetic order, or give one to a crystal that really has none."], "caution": "Some of these results are doubtful; see the notes after them.", "structure": {"cell": {"a": 6.021, "b": 7.145, "c": 8.282}, "sites": [["Li", "4e", 0, 0.25, 0.6176], ["Ni", "4c", 0.25, 0.25, 0.25], ["Pa", "4a", 0, 0, 0], ["O", "8h", 0, 0.0435, 0.2495], ["O", "8i", 0.2243, 0.25, 0.9951]], "relaxed_in": "r²SCAN+U (U = 2.4 eV on Ni)", "starting_structure": "a calculated one from the Alexandria database"}, "values": {"electron_mass_mₑ": 12, "electron_masses_by_direction_mₑ": {"along b": 3.9, "along a": "over 50", "along c": "over 50"}, "electron_density_of_states_mass_mₑ": 21, "effective_density_of_conduction_states_at_300_K_per_cm3": 2.5e+21, "distance_to_the_next_conduction_band_of_its_spin_eV": 0.0, "hole_mass_mₑ": 3.1, "hole_masses_by_direction_mₑ": {"along c": 1.8, "along a": 4.0, "along b": 6.1}, "hole_density_of_states_mass_mₑ": 3.3, "effective_density_of_valence_states_at_300_K_per_cm3": 1.5e+20, "distance_to_the_next_valence_band_of_its_spin_eV": 0.0}, "ground_state": {"method": "r²SCAN+U", "program": "dft", "energy_above_hull_meV_per_atom": 128, "magnetic_order": "antiferromagnetic"}, "notes_on_the_results": {"notes": ["Electrons: 3.93 mₑ along b, 420 along a and 740 along c, with a harmonic mean of 11.6. Their density-of-states mass, with all bands and valleys, is 21.2 mₑ. At the edge's own wavevector, the next band of its spin lies 0.02 eV higher. Among the states within 0.1 eV of the edge, that vertical distance falls to zero.", "The magnetic cell is twice as large as the crystal's primitive cell. That folds the bands, so the next band can be the same one, brought from another wavevector."], "on_the_method": {"known_error": "We have no test on magnets or on bands as narrow as its electrons' and holes', whose masses depend strongly on the functional and the U, and whose real carriers often hop as small polarons."}}, "run_times": {"this_property": ["r²SCAN+U single point with band energies, 8 runs (28 atoms, 108 k-points, spin-polarised): from 74 s (bands at 160 k-points) to 3.9 min (bands at 251 k-points) on 16 vCPUs, summing to 21 min.", "BoltzTraP2, band interpolation and Boltzmann transport (28 atoms, 30 bands, 481 irreducible k-points): 9 s on 4 vCPUs (Intel Xeon).", "Together these used 5.6 vCPU-hours."]}}